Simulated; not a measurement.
{"formula": "CrFe5Rh6", "space_group": "Immm", "property": "Bader charges", "method": {"name": "r²SCAN, with Bader's analysis of the density", "program": "our DFT code", "known_error": "In our tests on over 100 crystals, our DFT code's and VASP's mean charges of an element differed by 0.01 e in the median, and by about 0.3 e at most, in perchlorates, where our DFT code's match a calculation with all the electrons."}, "notes": ["Sites are numbered by element in the order of the structure's list, and are given only where an element's atoms differ by 0.05 e or more.", "A Bader charge is not an oxidation state: in a salt it's usually smaller, and in an alloy it also counts how the atoms share the space.", "Our own script averages the atoms' charges, and gives any maximum of the density on a bond between two like atoms of a non-metal or metalloid to those atoms.", "Electrons between the atoms, as in an electride, count as an atom's unless the density has a maximum there.", "The remaining notes are on the crystal's structure and ground state.", "r²SCAN puts the magnetic metals Cr, Fe and Co too low in energy beside many of their compounds, so one that has been made can seem unstable, most of all where that element is among its competing phases.", "r²SCAN can give a metal moments that are too large, or that the real one lacks, and can choose the wrong order."], "caution": "The crystal's structure or ground state is in some doubt; see the notes after the results.", "values": {"mean_charges_e": {"Cr": 0.89, "Fe": 0.67, "Rh": -0.7}, "charges_of_unlike_sites_e": {"Fe1": 0.66, "Fe2": 0.7, "Fe3": 0.63, "Rh1": -0.74, "Rh2": -0.68}, "mean_basin_volumes_Å3": {"Cr": 10.4, "Fe": 10.3, "Rh": 16.7}}, "structure": {"cell": {"a": 4.213, "b": 6.089, "c": 12.635}, "sites": [["Cr", "2a", 0, 0, 0], ["Fe", "2d", 0.5, 0, 0.5], ["Fe", "4i", 0, 0, 0.33], ["Fe", "4j", 0.5, 0, 0.1589], ["Rh", "4h", 0, 0.2341, 0.5], ["Rh", "8l", 0, 0.2574, 0.17]], "relaxed_in": "r²SCAN", "starting_structure": "a calculated one from the Alexandria database"}, "ground_state": {"method": "r²SCAN", "program": "our DFT code", "energy_above_hull_meV_per_atom": 15, "magnetic_order": "ferrimagnetic"}, "notes_on_the_results": {"notes": ["The remaining notes are on the crystal's structure and ground state.", "The crystal's relaxation moved far from the starting structure.", "Against the structure on which the magnetic orders were first compared, the lowest one's relaxation strains the crystal by up to 1.5% and shifts atoms by up to 0.08 Å.", "The ground state leaves out spin–orbit coupling, which is strong on Rh, and can change or remove the moments, and with them the order and any gap."]}, "run_times": {"this_property": ["Our DFT code, r²SCAN single point with Bader charges (12 atoms, 540 k-points, spin-polarised): 56 s on 16 vCPUs (Intel Xeon)."]}}